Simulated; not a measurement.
{"formula": "FeC6O2N6H8", "space_group": "C2/m", "property": "electronic permittivity and Born charges", "method": {"name": "HSE06 perturbation theory, with the ions held, on the structure from r²SCAN+rVV10, in its magnetic order and averaged over that order's domains", "program": "dft", "known_error": "In our tests of HSE06 on 15 magnetic insulators, beside four in which it gave no value or didn't finish, the electronic permittivity was typically 6% from the measured one, and no crystal's mean error was much over 10%, except in two compounds of Eu, whose values were 20 and 51% too high, but no tested crystal was molecular or hydrogen-bonded or was made of layers or chains."}, "notes": ["The indices and the reflectance, at normal incidence, hold well below the gap and above the vibrations, and the polarisability is by Clausius and Mossotti's relation. A single permittivity is a mean over directions, and the single index and the reflectance follow from the mean electronic permittivity. The principal indices are listed lowest first, and the birefringence is their spread.", "Tensors have x along a and y in the plane of a and b, and a Born tensor is that of the atom at its site's listed position, with a row for each direction of the field. An element's sites are numbered in the structure's order.", "The structure's stability wasn't tested in HSE06.", "The remaining notes are on the crystal's structure and ground state.", "Without a U, the gap in r²SCAN+rVV10 of a compound with moments on an open d shell can be several times too narrow.", "r²SCAN+rVV10 can choose the wrong magnetic order, or give one to a crystal that really has none."], "caution": "Some of these results are doubtful; see the notes after them.", "structure": {"cell": {"a": 11.922, "b": 7.385, "c": 6.346, "beta": 120}, "sites": [["Fe", "2a", 0, 0, 0], ["C", "4i", 0.2325, 0, 0.8823], ["C", "8j", 0.0831, 0.3473, 0.353], ["O", "4i", 0.1869, 0, 0.0523], ["N", "4i", 0.3758, 0, 0.5308], ["N", "8j", 0.0518, 0.2045, 0.264], ["H", "4i", 0.148, 0, 0.7003], ["H", "4i", 0.259, 0, 0.2216], ["H", "8j", 0.2097, 0.3786, 0.0936]], "relaxed_in": "r²SCAN+rVV10", "starting_structure": "a measured one from the Crystallography Open Database"}, "values": {"electronic_permittivity": 2.65, "refractive_index": 1.63, "principal_refractive_indices": [1.47, 1.565, 1.828], "birefringence": 0.358, "reflectance_below_the_gap": 0.057, "electronic_polarisability_Å3_per_formula_unit": 20.5, "electronic_permittivity_tensor": [[2.16, 0, 0], [0, 3.34, 0], [0, 0, 2.45]], "born_charges_e": [{"site": "Fe", "mean": 2.33, "tensor": [[2.5, 0, 0.17], [0, 2.79, 0], [0.1, 0, 1.7]]}, {"site": "C1", "mean": 0.47, "tensor": [[0.67, 0, -0.51], [0, 0.21, 0], [-0.46, 0, 0.54]]}, {"site": "C2", "mean": 1.2, "tensor": [[0.38, 0.16, 0.02], [0.24, 2.65, 1.17], [0.01, 0.85, 0.56]]}, {"site": "O", "mean": -1.22, "tensor": [[-1.38, 0, 0.23], [0, -0.77, 0], [0.1, 0, -1.51]]}, {"site": "N1", "mean": -1.65, "tensor": [[-0.38, 0, -0.12], [0, -3.29, 0], [-0.15, 0, -1.28]]}, {"site": "N2", "mean": -0.96, "tensor": [[-0.58, -0.06, 0], [-0.08, -1.67, -0.52], [0.02, -0.35, -0.63]]}, {"site": "H1", "mean": 0.08, "tensor": [[0.05, 0, -0.01], [0, 0.2, 0], [-0.06, 0, -0.01]]}, {"site": "H2", "mean": 0.68, "tensor": [[0.26, 0, 0.24], [0, 0.34, 0], [0.31, 0, 1.45]]}, {"site": "H3", "mean": 0.0, "tensor": [[-0.03, -0.11, 0.03], [-0.09, -0.03, -0.06], [0.07, -0.01, 0.05]]}]}, "ground_state": {"method": "r²SCAN+rVV10", "program": "dft", "energy_above_hull_meV_per_atom": 306, "magnetic_order": "antiferromagnetic"}, "notes_on_the_results": {"notes": ["Where the gap without exact exchange is narrow or closed, as it is here, HSE06's electronic permittivity can be far off."]}, "run_times": {"this_property": ["HSE06 single point (46 atoms, 18 k-points, spin-polarised): 2.1 min on 16 vCPUs (Intel Xeon).", "HSE06 DFPT permittivity and Born charges with their ground state (46 atoms, 18 k-points, further k-points of its own for the field's response, spin-polarised): 12 min on 32 vCPUs (Intel Xeon).", "Together these used 7.2 vCPU-hours."]}}